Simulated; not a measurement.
{"formula": "Ba2CuIrO6", "space_group": "I4/mmm", "property": "relaxed structure and formation energy", "method": {"name": "r²SCAN+U (U = 3 eV on Cu)", "program": "dft", "known_error": "On oxides, oxysalts and halides of mono- and divalent Cu in our tests, each left out of the fit of its elements' energies, it missed measured formation enthalpies by 0.02 eV per atom on average. Its competing phases and elements may have used any of our builds. Put on one zero, their energies agreed within 0.13 meV per atom in nine of ten, but about one magnetic run in fifty ended in another state."}, "notes": ["A learned potential took the relaxation's first steps, and DFT finished it. No distortion of lower symmetry was looked for, except any that an order of spins or orbitals brings, so the crystal may be unstable against one.", "The values with spin–orbit coupling rest on a further run, with no atom moved and the spins started along c. All the others leave it out.", "The hull is built from a list of measured and predicted phases of these elements, in the same method. Most of those were relaxed by a learned potential and then loosely by DFT, which in a few left the potential's cell as it was.", "The energies of the metals with a U, and of O₂, F₂ and Cl₂, each have a shift that is fitted to measured formation enthalpies.", "A label such as O1 counts that element's sites, in the structure's order.", "The formation energy is relative to bcc Ba, Cu's fitted energy, fcc Ir and O₂'s fitted energy.", "Our list of phases has no other structure of this formula, so none was compared.", "Its gap is called direct or indirect in the zone of the magnetic cell, which is twice as large as the crystal's primitive cell and folds its bands.", "The magnetic orders were compared without spin–orbit coupling, which is strong on Ir, and can change which is lowest.", "r²SCAN+U can choose the wrong magnetic order, or give one to a crystal that really has none.", "Where Cu is beyond divalent, the gap and the moments can be false: r²SCAN with a U gave both to LaCuO₃, whose films are paramagnetic metals (Wang et al., arXiv:2504.07369, 2025)."], "caution": "Some of these results are doubtful; see the notes after them.", "structure": {"cell": {"a": 5.565, "c": 8.586}, "sites": [["Ba", "4d", 0, 0.5, 0.25], ["Cu", "2a", 0, 0, 0], ["Ir", "2b", 0, 0, 0.5], ["O", "4e", 0, 0, 0.2759], ["O", "8h", 0.2528, 0.2528, 0]], "relaxed_in": "r²SCAN+U (U = 3 eV on Cu)", "before_relaxation": {"source": "a calculated one from the Alexandria database", "space_group": "I4/mmm", "cell": {"a": 5.686, "c": 8.546}, "sites": [["Ba", "4d", 0, 0.5, 0.25], ["Cu", "2a", 0, 0, 0], ["Ir", "2b", 0, 0, 0.5], ["O", "4e", 0, 0, 0.2705], ["O", "8h", 0.2557, 0.2557, 0]]}}, "values": {"formation_energy_eV_per_atom": -1.88, "energy_above_hull_meV_per_atom": 10, "band_gap_eV": 0.71, "gap_is_direct": false, "least_direct_gap_eV": 0.75, "density_g_per_cm3": 7.82, "volume_Å3_per_atom": 13.3, "magnetic_order": "antiferromagnetic", "kind_of_order_is_decided_in_this_method": true, "net_moment_μB_per_formula_unit": 0.0, "formation_energy_with_spin_orbit_eV_per_atom": -1.889, "band_gap_with_spin_orbit_eV": 0.64, "dimensions_of_bonding": 3, "is_polar": false, "nearest_neighbours_Å": {"Ir–O": 1.92, "Cu–O": 1.99, "Ba–O": 2.79}, "neighbours": {"Ba": "12 O (4 at 2.79 and 8 at 2.91 Å) [BaO₁₂ cuboctahedron]", "Cu": "6 O (4 at 1.99 and 2 at 2.37 Å) [CuO₆ octahedron, uneven bonds]", "Ir": "6 O (2 at 1.92 and 4 at 1.95 Å) [IrO₆ octahedron]", "O1": "1 Ir at 1.92 Å, 1 Cu at 2.37 Å (Ir–O–Cu 180°) and 4 Ba at 2.79 Å", "O2": "1 Ir at 1.95 Å, 1 Cu at 1.99 Å (Ir–O–Cu 180°) and 4 Ba at 2.91 Å"}, "shortest_distances_of_other_pairs_Å": {"Ba–Cu": 3.51, "Ba–Ir": 3.51, "Ba–Ba": 3.94, "Cu–Ir": 3.94}, "lowest_mixture_of_other_formulas": [{"formula": "Ba2IrO5", "space_group": "Pnma", "share_of_atoms": 0.8, "formation_energy_eV_per_atom": -2.159, "structure_is_from": "Alexandria"}, {"formula": "CuO", "space_group": "C2/c", "share_of_atoms": 0.2, "formation_energy_eV_per_atom": -0.813, "structure_is_from": "the Materials Project"}], "energy_above_that_mixture_meV_per_atom": 10}, "notes_on_the_results": {"notes": ["Through its 12 O, Ba shares faces with 6 Ba, 4 Cu and 4 Ir, and corners with 12 Ba. Through its 6 O, Cu shares faces with 8 Ba, and corners with 6 Ir. Through its 6 O, Ir shares faces with 8 Ba, and corners with 6 Cu.", "Occupations of the d shells' natural orbitals, out of 1 for each spin, with U = 3 eV on Cu: Cu, majority 1.00 × 2, 0.99 × 2, 0.98 and minority 1.00 × 2, 0.99, 0.98, 0.31.", "The electrons with a U may settle in several states, and this is the lowest that a search found in this cell.", "The crystal has moments on Ir, which has no U, and in our tests on such compounds the gap in r²SCAN+U was typically a third of HSE06's."]}, "run_times": {"relaxation_and_ground_state": ["The learned potential PET-MAD, first guess at the structure, which DFT may not use (10 atoms): 12 s on 4 vCPUs (Intel Xeon).", "r²SCAN+U single point, 11 runs: from 7 s (10 atoms, 128 k-points, light settings) to 22 s (20 atoms, 64 k-points, spin-polarised, light settings) on 4 vCPUs (Intel Xeon), summing to 3.0 min.", "r²SCAN+U single point, 6 runs (spin-polarised): from 12 s (10 atoms, 9×9×9 k-mesh) to 72 s (20 atoms, 500 k-points) on 16 vCPUs, summing to 2.4 min.", "r²SCAN+U search for the lowest filling of the orbitals, 2 runs (spin-polarised, light settings): 29 s (10 atoms, 16 k-points) and 30 s (20 atoms, 15 k-points) on 4 vCPUs (Intel Xeon).", "r²SCAN+U relaxation, 2 runs (spin-polarised, 5 steps): 15 s (10 atoms, 7×7×7 k-mesh) and 21 s (20 atoms, 64 k-points) on 16 vCPUs (Intel Xeon).", "r²SCAN+U single point with band energies, 4 runs (20 atoms, spin-polarised): from 19 s (64 k-points, bands at 10 k-points) to 2.1 min (500 k-points, bands at 39 k-points) on 16 vCPUs, summing to 5.5 min.", "r²SCAN+U+SOC single point with band energies (20 atoms, 64 k-points, bands at 10 k-points): 66 s on 16 vCPUs (Intel Xeon).", "Together these used 2.8 vCPU-hours."]}}